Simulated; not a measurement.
{"formula": "BaGe2", "space_group": "I4_1/amd", "property": "the band gap as a Kohn–Sham gap plus an explicit derivative discontinuity", "method": {"name": "the GLLB-SC potential, starting from the crystal as relaxed in r²SCAN", "program": "GPAW 26.7.0", "run_in": "GLLB-SC", "in_general": "Kuisma and colleagues' potential (2010) models exact exchange, and jumps when an electron is added. It runs self-consistently on the ground state's structure, in any antiferromagnetic order, without spin–orbit coupling. Against measured gaps (Tran and Blaha's list, 2017), at measured cells, ours err by 0.35 eV without bias for 29 common s–p semiconductors. They average 0.8 eV too high for 19 wide-gap insulators, and 0.9 too low for four copper(I) compounds. GPAW gives the levels and the discontinuity, and our own scripts find the band edges. Any check in JDFTx uses pseudopotentials from an atomic solver of our own, since it can't read GPAW's files."}, "structure": {"origin_choice": 2, "cell": {"a": 4.793, "c": 14.722}, "sites": [["Ba", "4a", 0, 0.75, 0.125], ["Ge", "8e", 0, 0.25, 0.292]], "relaxed_in": "r²SCAN", "starting_structure": "a measured one from the Crystallography Open Database"}, "values": {"band_gap_in_GLLB-SC_in_eV": 0, "excess_of_the_least_direct_gap_over_the_band_gap_in_GLLB-SC_in_eV": null}, "notes_on_the_results": {"notes": ["Band gap in GLLB-SC, by GPAW, on the structure that r²SCAN gave: none, as the valence and conduction bands overlap, by at least 0.62 eV.", "With no gap between the Kohn–Sham levels, there is no derivative discontinuity to add.", "Band gap in r²SCAN itself, by our DFT code in the ground state: none, as the valence and conduction bands overlap, by at least 0.63 eV."]}, "run_times": {"this_calculation": ["GPAW, GLLB-SC ground state and band-edge search (6 atoms, 147 k-points): 57 s on 16 vCPUs (AMD EPYC)."]}}